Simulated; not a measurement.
{"formula": "BiB3O6", "space_group": "Pca2_1", "property": "elastic stiffness", "method": {"name": "r²SCAN, from the stresses under strains of about 1% with the atoms relaxed, at 0 K", "program": "dft", "known_error": "In our tests of r²SCAN on semiconductors and insulators without moments, the bulk modulus was typically 6% from the measured one (167 crystals), and the shear modulus 4%, mostly too high (57)."}, "notes": ["The constants are the independent ones, in Voigt's notation, with x along a and y in the plane of a and b.", "The first three moduli are a polycrystal's, as Hill's means of Reuss's and Voigt's bounds, and they give the sound speeds and the Debye temperature. The hydrostatic bulk modulus is a single crystal's, in the limit of zero pressure. The minimum conductivity is Cahill's estimate of what vibrations alone would carry in the same solid fully disordered, at high temperature, and isn't the crystal's.", "An elastically stable crystal can still have unstable vibrations.", "The values leave out spin–orbit coupling.", "The remaining notes are on the crystal's structure and ground state.", "With spin–orbit coupling a gap in r²SCAN is usually too narrow, so it needn't be nearer the real one than the gap without."], "structure": {"cell": {"a": 18.464, "b": 4.461, "c": 4.288}, "sites": [["Bi", "4a", 0.1622, 0.1548, 0], ["B", "4a", 0.0016, 0.8245, 0.0808], ["B", "4a", 0.0723, 0.6717, 0.5529], ["B", "4a", 0.2128, 0.634, 0.5298], ["O", "4a", 0.0181, 0.8722, 0.7263], ["O", "4a", 0.0602, 0.3617, 0.628], ["O", "4a", 0.0679, 0.7365, 0.2231], ["O", "4a", 0.1458, 0.7572, 0.6621], ["O", "4a", 0.2116, 0.3093, 0.5374], ["O", "4a", 0.2244, 0.7466, 0.2114]], "relaxed_in": "r²SCAN", "starting_structure": "a calculated one from the Materials Project"}, "values": {"bulk_modulus_GPa": 149, "shear_modulus_GPa": 115, "young_modulus_GPa": 274, "poisson_ratio": 0.19, "elastically_stable": true, "elastic_constants_GPa": {"C11": 320, "C12": 58.4, "C13": 71.5, "C22": 315, "C23": 47.5, "C33": 349, "C44": 106, "C55": 117, "C66": 90.4}, "density_g_per_cm3": 6.35, "hydrostatic_bulk_modulus_GPa": 148, "bulk_modulus_bounds_GPa": [148, 149], "shear_modulus_bounds_GPa": [114, 116], "universal_anisotropy_index": 0.13, "bulk_over_shear_modulus": 1.29, "young_moduli_along_x_y_z_GPa": [298, 300, 330], "linear_compressibilities_along_x_y_z_per_TPa": [2.21, 2.45, 2.08], "longitudinal_sound_speed_km_per_s": 6.9, "transverse_sound_speed_km_per_s": 4.26, "mean_sound_speed_km_per_s": 4.69, "debye_temperature_K": 676, "minimum_lattice_thermal_conductivity_W_per_m_K": 2.0}, "measured": ["Measured on Bi(BO2)3 (C2): bulk modulus 38 GPa (high-pressure powder XRD).", "Measured on BiB3O6 (α, C2): density 5.033 g/cm³ (single crystal).", "Measured on BiB3O6 (C2): density 4.9 g/cm³."], "ground_state": {"method": "r²SCAN", "program": "dft", "energy_above_hull_meV_per_atom": 0, "magnetic_order": "none"}, "notes_on_the_results": {"notes": ["The remaining notes are on the crystal's structure and ground state.", "Without spin–orbit coupling, a wide gap in r²SCAN of an oxide of Bi is typically within about 10% of the measured edge of absorption."]}, "run_times": {"this_property": ["r²SCAN relaxation in a fixed cell for the elastic constants, 7 runs (40 atoms, 50 k-points): from 21 s (3 steps) to 62 s (6 steps) on 16 vCPUs (AMD EPYC), summing to 5.8 min."]}}